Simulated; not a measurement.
{"formula": "Y2MnCoSi2", "space_group": "P-4m2", "property": "Bader charges", "method": {"name": "r²SCAN, with Bader's analysis of the density", "program": "our DFT code", "known_error": "In our tests on over 100 crystals, our DFT code's and VASP's mean charges of an element differed by 0.01 e in the median, and by about 0.3 e at most, in perchlorates, where our DFT code's match a calculation with all the electrons."}, "notes": ["A Bader charge is not an oxidation state: in a salt it's usually smaller, and in an alloy it also counts how the atoms share the space.", "Our own script averages the atoms' charges, and gives any maximum of the density on a bond between two like atoms of a non-metal or metalloid to those atoms.", "Electrons between the atoms, as in an electride, count as an atom's unless the density has a maximum there.", "The remaining notes are on the crystal's structure and ground state.", "r²SCAN puts the magnetic metals Cr, Fe and Co too low in energy beside many of their compounds, so one that has been made can seem unstable, most of all where that element is among its competing phases.", "r²SCAN can give a metal moments that are too large, or that the real one lacks, and can choose the wrong order."], "structure": {"cell": {"a": 3.978, "c": 6.967}, "sites": [["Y", "2g", 0, 0.5, 0.3298], ["Mn", "1a", 0, 0, 0], ["Co", "1b", 0.5, 0.5, 0], ["Si", "2g", 0, 0.5, 0.7962]], "relaxed_in": "r²SCAN", "starting_structure": "a calculated one from the Open Quantum Materials Database"}, "values": {"mean_charges_e": {"Y": 1.53, "Mn": 0.28, "Co": -0.45, "Si": -1.45}, "mean_basin_volumes_Å3": {"Y": 16.9, "Mn": 12.9, "Co": 14.5, "Si": 24.5}}, "ground_state": {"method": "r²SCAN", "program": "our DFT code", "energy_above_hull_meV_per_atom": 35, "magnetic_order": "ferrimagnetic"}, "run_times": {"this_property": ["Our DFT code, r²SCAN single point with Bader charges (6 atoms, 784 k-points, spin-polarised): 71 s on 4 vCPUs (AMD EPYC)."]}}